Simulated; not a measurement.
{"formula": "KBiCl4", "space_group": "C2/c", "property": "orbital make-up of the electronic states", "method": {"name": "r²SCAN+rVV10, with Löwdin's projections of the states", "program": "our DFT code", "known_error": "In our tests on 61 crystals, our DFT code and VASP agreed within 0.05 eV on a centre and 1 point on a share nine times in ten, but another choice of orbitals often changes a share by 10 to 60% of itself, and typically moves a centre by 0.1 eV, or by 0.3 for an early metal's d and 0.7 for a metal's p."}, "notes": ["Our DFT code projects the states on free atoms' orbitals, made orthogonal by Löwdin's method, and our own script averages over energy, so counts and shares are approximate.", "A shell's centre is the mean energy of the middle 80% of its filled states, over all its element's atoms, and its marks are the means around their 10% and 90% points. Its count includes its share of the bonds, so a formally empty shell has one too.", "Energies are from the valence-band top, and states are counted down to −17 eV. A shell may have gaps between its marks, so its centre is a mean and needn't be a level. Weight in a distant band can pull a mark far out, and the centre too.", "The shares of the highest filled and the lowest empty state are means over any states that are degenerate with them. Those within 0.3 eV can differ, since a flatter band nearby can outweigh that state.", "The rest of the states lies in shells that aren't named, such as most elements' outer s, or in no orbital, as between the atoms. Most metals' empty p shells aren't projected on, so their neighbours' counts and shares take in part of that weight.", "These states are calculated without spin–orbit coupling, which would split Bi 6p.", "The remaining notes are on the crystal's structure and ground state.", "Without spin–orbit coupling, the gap in r²SCAN+rVV10 of a compound of Pb, Bi or Po can be far wider than the real one, as it is in PbTe and Bi₂Te₃.", "With spin–orbit coupling a gap in r²SCAN+rVV10 is usually too narrow, so it needn't be nearer the real one than the gap without."], "structure": {"cell": {"a": 7.554, "b": 17.817, "c": 6.363, "beta": 111.25}, "sites": [["K", "4e", 0, 0.1829, 0.25], ["Bi", "4e", 0, 0.4266, 0.25], ["Cl", "8f", 0.2178, 0.4479, 0.6925], ["Cl", "8f", 0.2375, 0.3243, 0.2229]], "relaxed_in": "r²SCAN+rVV10", "starting_structure": "a calculated one from the Alexandria database"}, "values": {"filled_shells": {"K 3p": {"electrons_per_atom": 6.0, "centre_eV": -11.58, "lower_mark_eV": -11.6, "upper_mark_eV": -11.5}, "Bi 6s": {"electrons_per_atom": 2.0, "centre_eV": -8.7, "lower_mark_eV": -12.9, "upper_mark_eV": -1.3}, "Bi 6p": {"electrons_per_atom": 1.8, "centre_eV": null, "lower_mark_eV": null, "upper_mark_eV": -2.6}, "Cl 3p": {"electrons_per_atom": 5.5, "centre_eV": -1.52, "lower_mark_eV": -3.1, "upper_mark_eV": -0.6}}, "shares_within_0.3_eV_of_the_valence_band_top_percent": {"Cl 3p": 84, "Bi 6s": 14, "Bi 6p": 1, "the rest": 1}, "shares_within_0.3_eV_of_the_conduction_band_bottom_percent": {"Bi 6p": 66, "Cl 3p": 24, "the rest": 10}, "shares_of_the_highest_filled_state_percent": {"Cl 3p": 84, "Bi 6s": 15, "Bi 6p": 1, "the rest": 1}, "shares_of_the_lowest_empty_state_percent": {"Bi 6p": 64, "Cl 3p": 26, "the rest": 10}}, "ground_state": {"method": "r²SCAN+rVV10", "program": "our DFT code", "energy_above_hull_meV_per_atom": 54, "magnetic_order": "none"}, "notes_on_the_results": {"notes": ["Part of Bi 6p lies far down, among the s bands, which pull its lower mark down to −14.0 eV, and can pull its centre too, which comes out at −4.42 eV, so neither is given as a value.", "The highest energy at which K 3p holds most of the states is −11.49 eV, and the next band begins 2.00 eV above that."]}, "run_times": {"this_property": ["Our DFT code, r²SCAN+rVV10 single point with density of states (12 atoms, 80 k-points, 810-point k-mesh for the density of states): 72 s on 16 vCPUs (Intel Xeon)."]}}